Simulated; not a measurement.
{"formula": "Li3RhH6", "space_group": "Pnma", "property": "large polarons", "method": {"name": "r²SCAN, by Fröhlich's model and Feynman's solution of it, from the band masses, the Born charges and the vibrations at Γ", "program": "dft", "known_error": "In our tests on six simple semiconductors and halides, the electrons' coupling lay within 20% of the value that follows from measurements in five (listed by Devreese, arXiv:cond-mat/0004497) and was half of it in CuCl (whose measured phonon we took from memory), and holes, edges of d or f bands and compounds of Pb, Bi or Po weren't tested."}, "notes": ["Masses are in electron masses, at the polar phonons' energy from each band edge, and α is the Fröhlich coupling. The model leaves out short-range forces, which can trap a carrier whatever its α.", "Here k is in the reciprocal vectors of the cell that is given.", "The remaining notes are on the crystal's structure and ground state.", "The gap in r²SCAN is typically 20 to 30% too narrow, by our tests."], "caution": "Some of these results are doubtful; see the notes after them.", "values": {"electron_frohlich_coupling": null, "electron_polaron_binding_meV": null, "electron_polaron_mass_m_e": null, "hole_frohlich_coupling": null, "hole_polaron_binding_meV": null, "hole_polaron_mass_m_e": null, "mean_longitudinal_polar_phonon_meV": null}, "structure": {"cell": {"a": 8.43, "b": 4.729, "c": 8.467}, "sites": [["Li", "4c", 0.0427, 0.25, 0.1299], ["Li", "4c", 0.2236, 0.25, 0.7479], ["Li", "4c", 0.3995, 0.25, 0.0229], ["Rh", "4c", 0.2258, 0.25, 0.3967], ["H", "4c", 0.1171, 0.25, 0.5578], ["H", "4c", 0.3286, 0.25, 0.2345], ["H", "8d", 0.106, 0.0079, 0.3244], ["H", "8d", 0.1546, 0.5037, 0.9665]], "relaxed_in": "r²SCAN", "starting_structure": "a calculated one from the Materials Project"}, "ground_state": {"method": "r²SCAN", "program": "dft", "energy_above_hull_meV_per_atom": 0, "magnetic_order": "none"}, "notes_on_the_results": {"notes": ["A vibration at Γ is imaginary, at 194i cm⁻¹, so the crystal would distort. That vibration's kinetic energy is 86% H and 11% Li.", "ε∞ is 3.95. What follows is for the undistorted crystal, and leaves out any vibration that stays imaginary with the long wave's own field. By the others, 1/ε∞ − 1/ε₀, as a mean over directions, is 0.163. The longitudinal polar modes that screen most lie between 32 and 221 meV. One mean stands for them only roughly. Of all this, only ε∞ counts as a value.", "Electrons, at a point near k = (0, 0.42, 0): the conductivity mass is 0.49, and α uses ⟨√m⟩² = 0.50. Summed over the polar modes, α is 1.86, and with a mean phonon of 59 meV the length √(ħ/2mω) is 11.4 Å. The polaron is bound by 112 meV, and its mass is 0.71. None of these numbers for the electrons counts as a value, since the crystal would distort.", "Holes, at Γ: the conductivity mass is 1.2, and α uses ⟨√m⟩² = 1.5. Summed over the polar modes, α is 3.17, and with a mean phonon of 59 meV the length √(ħ/2mω) is 6.6 Å. The polaron is bound by 195 meV, and its mass is 3.3. With the band's anisotropy, the coupling is taken to add to the polaron's mass as α = 4.25 would in a round band. By direction and band, the masses run from about 0.53 to 6.3 or more, so one mass stands for them only roughly. None of these numbers for the holes counts as a value, since the crystal would distort."]}, "run_times": {"this_property": ["r²SCAN DFPT Γ-point phonons, permittivity and Born charges with their ground state (40 atoms, 24 k-points, further k-points of its own for the field's response): 53 s on 16 vCPUs (AMD EPYC).", "r²SCAN single point with band energies, 2 runs (40 atoms, 24 k-points): 8 s (bands at 56 k-points) and 10 s (bands at 98 k-points) on 16 vCPUs (AMD EPYC).", "Together these used 19 vCPU-minutes."]}}